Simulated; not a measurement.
{"formula": "Ni4Sn3Sb9", "space_group": "Cm", "property": "relaxed structure and formation energy", "method": {"name": "r²SCAN", "program": "dft", "known_error": "On compounds other than oxides and halides in our tests, it missed measured formation enthalpies by 0.06 eV per atom and volumes by 1.6% on average. Its competing phases and elements may have used any of our builds. Put on one zero, their energies agreed within 0.13 meV per atom in nine of ten, but about one magnetic run in fifty ended in another state."}, "notes": ["A learned potential took the relaxation's first steps, and DFT finished it. No distortion of lower symmetry was looked for, except any that an order of spins or orbitals brings, so the crystal may be unstable against one.", "The values with spin–orbit coupling rest on a further run, with no atom moved. All the others leave it out.", "The hull is built from a list of measured and predicted phases of these elements, in the same method. Most of those were relaxed by a learned potential and then loosely by DFT, which in a few left the potential's cell as it was.", "In our tests the cohesive energies of 22 transition metals missed by 0.4 eV per atom on average, and a compound carries its elements' errors in proportion.", "The states at the Fermi level are averaged over about 0.1 eV.", "A label such as Ni1 counts that element's sites, in the structure's order.", "The formation energy is relative to ferromagnetic fcc Ni, grey Sn and rhombohedral Sb.", "Our list of phases has no other structure of this formula, so none was compared.", "The relaxed crystal is itself among the listed phases, one from the Materials Project.", "r²SCAN puts grey tin, the reference for Sn, about 0.1 eV per atom too far below white tin, the metal (against the real difference in Mehl et al., arXiv:2010.07168). So a metal's formation energy can be about 0.1 eV too high for each Sn atom, as our fit to measured intermetallics also finds, with a wide scatter. That changes its energy above the hull only where elemental Sn is a competing phase."], "structure": {"cell": {"a": 12.875, "b": 9.233, "c": 9.091, "beta": 134.96}, "sites": [["Ni", "4b", 0, 0.2469, 0], ["Ni", "4b", 0.0024, 0.2503, 0.5054], ["Sn", "2a", 0.5858, 0, 0.1772], ["Sn", "2a", 0.5839, 0, 0.4915], ["Sn", "2a", 0.9148, 0, 0.5074], ["Sb", "2a", 0.9115, 0, 0.8187], ["Sb", "4b", 0.0938, 0.3369, 0.8455], ["Sb", "4b", 0.2505, 0.1582, 0.6695], ["Sb", "4b", 0.252, 0.1594, 0.3381], ["Sb", "4b", 0.4115, 0.3355, 0.1646]], "relaxed_in": "r²SCAN", "before_relaxation": {"source": "a calculated one from the Materials Project", "space_group": "Cm", "cell": {"a": 12.986, "b": 9.345, "c": 9.179, "beta": 134.97}, "sites": [["Ni", "4b", 0, 0.2479, 0], ["Ni", "4b", 0.0015, 0.25, 0.5032], ["Sn", "2a", 0.5854, 0, 0.1775], ["Sn", "2a", 0.5856, 0, 0.4951], ["Sn", "2a", 0.9166, 0, 0.509], ["Sb", "2a", 0.9148, 0, 0.8237], ["Sb", "4b", 0.0922, 0.3368, 0.8428], ["Sb", "4b", 0.2502, 0.1587, 0.6674], ["Sb", "4b", 0.2514, 0.1598, 0.3366], ["Sb", "4b", 0.4106, 0.3355, 0.1626]]}}, "values": {"formation_energy_eV_per_atom": -0.129, "energy_above_hull_meV_per_atom": 18, "cohesive_energy_eV_per_atom": 3.33, "band_gap_eV": 0.0, "states_at_fermi_level_per_eV_per_atom": 0.31, "unenhanced_sommerfeld_coefficient_mJ_per_K2_per_mol_of_atoms": 0.72, "density_g_per_cm3": 7.32, "volume_Å3_per_atom": 23.9, "magnetic_order": "none", "formation_energy_with_spin_orbit_eV_per_atom": -0.125, "band_gap_with_spin_orbit_eV": 0.0, "states_at_fermi_level_with_spin_orbit_per_eV_per_atom": 0.32, "dimensions_of_bonding": 3, "is_polar": true, "nearest_neighbours_Å": {"Ni–Sb": 2.53, "Ni–Sn": 2.57}, "neighbours": {"Ni1": "5 Sb (1 at 2.54, 2 at 2.55 and 2 at 2.56 Å) and 1 Sn at 2.60 Å", "Ni2": "4 Sb (1 at 2.53 and 3 at 2.54 Å) and 2 Sn at 2.57 and 2.58 Å", "Sn1": "2 Ni at 2.60 Å (128° apart) and 2 Sn at 2.87 and 3.00 Å", "Sn2 and Sn3": "2 Ni at 2.57 to 2.58 Å (127° apart), 1 Sn at 2.87 to 3.00 Å and 1 Sb at 2.86 to 2.99 Å", "Sb1": "2 Ni at 2.56 Å (126° apart) and 2 Sn at 2.86 and 2.99 Å", "Sb2, Sb3, Sb4 and Sb5": "2 Ni at 2.53 to 2.56 Å (125 to 128° apart) and 2 Sb at 2.89 to 3.04 Å"}, "lowest_mixture_of_other_formulas": [{"formula": "NiSb2", "space_group": "Pnnm", "share_of_atoms": 0.75, "formation_energy_eV_per_atom": -0.193, "structure_is_from": "the Materials Project"}, {"formula": "SnSb", "space_group": "C2/m", "share_of_atoms": 0.125, "formation_energy_eV_per_atom": -0.019, "structure_is_by_analogy": true}, {"formula": "Sn", "share_of_atoms": 0.125}], "energy_above_that_mixture_meV_per_atom": 18}, "notes_on_the_results": {"notes": ["No lower state came from starting with parallel or opposed spins."]}, "run_times": {"relaxation_and_ground_state": ["The learned potential PET-OMat, first guess at the structure, which DFT may not use (16 atoms): 8 s on 4 vCPUs (AMD EPYC).", "r²SCAN single point (16 atoms, 3×3×3 k-mesh, spin-polarised): 25 s on 4 vCPUs (AMD EPYC).", "r²SCAN single point, 12 runs: from 6 s (16 atoms, 100 k-points, light settings) to 59 s (16 atoms, 256 k-points) on 16 vCPUs, summing to 5.6 min.", "r²SCAN relaxation (16 atoms, 105 k-points, 5 steps): 40 s on 16 vCPUs (Intel Xeon).", "r²SCAN single point with band energies (16 atoms, 108 k-points, bands at 171 k-points): 99 s on 16 vCPUs (Intel Xeon).", "r²SCAN single point with density of states (16 atoms, 60 k-points, 480-point k-mesh for the density of states): 41 s on 16 vCPUs (Intel Xeon).", "r²SCAN+SOC single point with density of states (16 atoms, 60 k-points, 480-point k-mesh for the density of states): 3.0 min on 16 vCPUs (Intel Xeon).", "Together these used 3.1 vCPU-hours."]}}